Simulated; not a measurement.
{"formula": "MnPt6Cu5", "space_group": "P2/m", "property": "relaxed structure and formation energy", "method": {"name": "r²SCAN", "program": "our DFT code", "known_error": "On magnetic metals in our tests, it missed measured formation enthalpies by 0.08 eV per atom and volumes by 2% on average. Its competing phases and elements may have used any of our builds. Put on one zero, their energies agreed within 0.13 meV per atom in nine of ten, but about one magnetic run in fifty ended in another state."}, "notes": ["A learned potential took the relaxation's first steps, and DFT finished it. No distortion of lower symmetry was looked for, except any that an order of spins or orbitals brings, so the crystal may be unstable against one.", "The values with spin–orbit coupling rest on a further run, with no atom moved and the spins started along c. All the others leave it out. In our tests on six compounds, our DFT code and VASP differed by 0.01 eV per atom on average in the coupling's effect on the formation energy.", "The hull is built from a list of measured and predicted phases of these elements, in the same method. Most of those were relaxed by a learned potential and then loosely by DFT, which in a few left the potential's cell as it was.", "In our tests the cohesive energies of 22 transition metals missed by 0.4 eV per atom on average, and a compound carries its elements' errors in proportion.", "The states at the Fermi level are averaged over about 0.1 eV.", "A label such as Pt1 counts that element's sites, in the structure's order.", "The formation energy is relative to antiferromagnetic δ-Mn (lower in r²SCAN than its usual form), fcc Pt and fcc Cu.", "r²SCAN can give a metal moments that are too large, or that the real one lacks, and can choose the wrong order."], "values": {"formation_energy_eV_per_atom": -0.271, "energy_above_hull_meV_per_atom": 16, "cohesive_energy_eV_per_atom": 5.0, "band_gap_eV": 0.0, "states_at_fermi_level_per_eV_per_atom": 0.49, "unenhanced_sommerfeld_coefficient_mJ_per_K2_per_mol_of_atoms": 1.16, "density_g_per_cm3": 15.62, "volume_Å3_per_atom": 13.67, "magnetic_order": "antiferromagnetic", "kind_of_order_is_decided_in_this_method": true, "net_moment_μB_per_formula_unit": 0.0, "formation_energy_with_spin_orbit_eV_per_atom": -0.254, "band_gap_with_spin_orbit_eV": 0.0, "states_at_fermi_level_with_spin_orbit_per_eV_per_atom": 0.55, "dimensions_of_bonding": 3, "is_polar": false, "nearest_neighbours_Å": {"Pt–Cu": 2.63, "Mn–Pt": 2.66}, "neighbours": {"Mn": "8 Pt at 2.66 Å and 4 Cu (2 at 2.76 and 2 at 2.78 Å) [cuboctahedron]", "Pt1": "6 Cu (2 at 2.63, 2 at 2.65 and 2 at 2.66 Å), 2 Mn at 2.66 Å and 4 Pt (1 at 2.74 and 3 at 2.77 Å) [cuboctahedron]", "Pt2": "7 Cu (1 at 2.64, 5 at 2.65 and 1 at 2.67 Å), 1 Mn at 2.66 Å and 4 Pt (2 at 2.75 and 2 at 2.77 Å) [cuboctahedron]", "Cu1": "8 Pt at 2.65 Å, 2 Cu at 2.75 Å and 2 Mn at 2.76 Å [cuboctahedron]", "Cu2": "8 Pt at 2.64 to 2.67 Å, 3 Cu (1 at 2.72 and 2 at 2.76 Å) and 1 Mn at 2.78 Å [cuboctahedron]", "Cu3": "8 Pt (2 at 2.63 and 6 at 2.65 Å) and 4 Cu (1 at 2.75, 2 at 2.76 and 1 at 2.78 Å) [cuboctahedron]"}, "lowest_mixture_of_other_formulas": [{"formula": "PtCu", "space_group": "R-3m", "share_of_atoms": 0.667, "formation_energy_eV_per_atom": -0.184, "structure_is_from": "the Materials Project"}, {"formula": "MnPt2Cu", "space_group": "P4/mmm", "share_of_atoms": 0.333, "formation_energy_eV_per_atom": -0.491, "structure_is_from": "OQMD"}], "energy_above_that_mixture_meV_per_atom": 16}, "structure": {"cell": {"a": 4.532, "b": 5.516, "c": 6.581, "beta": 94.54}, "sites": [["Mn", "1a", 0, 0, 0], ["Pt", "2j", 0.5, 0.2512, 0], ["Pt", "4o", 0.1663, 0.2511, 0.3344], ["Cu", "1b", 0, 0.5, 0], ["Cu", "2m", 0.3361, 0, 0.6646], ["Cu", "2n", 0.3335, 0.5, 0.6689]], "relaxed_in": "r²SCAN", "before_relaxation": {"source": "a calculated one from the Alexandria database", "space_group": "P2/m", "cell": {"a": 4.575, "b": 5.57, "c": 6.635, "beta": 94.21}, "sites": [["Mn", "1a", 0, 0, 0], ["Pt", "2j", 0.5, 0.2509, 0], ["Pt", "4o", 0.1632, 0.2505, 0.3325], ["Cu", "1b", 0, 0.5, 0], ["Cu", "2m", 0.3374, 0, 0.6644], ["Cu", "2n", 0.3358, 0.5, 0.667]]}}, "notes_on_the_results": {"notes": ["Another structure of this formula, one from Alexandria in space group Cmmm, lies 1 meV per atom below the crystal, which counts as a tie, and has nearly the same volume."]}, "run_times": {"relaxation_and_ground_state": ["The learned potential PET-OMat, first guess at the structure, which DFT may not use (12 atoms): 10 s on 4 vCPUs (AMD EPYC).", "Our DFT code, r²SCAN single point (12 atoms, 60 k-points, spin-polarised): 31 s on 4 vCPUs (Intel Xeon).", "Our DFT code, r²SCAN single point, 13 runs (spin-polarised): from 19 s (12 atoms, 288 k-points, light settings) to 65 s (24 atoms, 144 k-points, light settings) on 16 vCPUs, summing to 9.4 min.", "Our DFT code, r²SCAN relaxation, 4 runs (spin-polarised): from 57 s (12 atoms, 240 k-points, 5 steps) to 1.7 min (24 atoms, 270 k-points, 4 steps) on 16 vCPUs (Intel Xeon), summing to 5.5 min.", "Our DFT code, r²SCAN relaxation, 2 runs (24 atoms, spin-polarised): 14 min (270 k-points, 3 steps) and 15 min (120 k-points, 7 steps) on 32 vCPUs (Intel Xeon).", "Our DFT code, r²SCAN single point (24 atoms, 270 k-points, spin-polarised): 4.5 min on 32 vCPUs (Intel Xeon).", "Our DFT code, r²SCAN single point with band energies (24 atoms, 270 k-points, bands at 205 k-points, spin-polarised): 2.5 min on 16 vCPUs (Intel Xeon).", "Our DFT code, r²SCAN single point with density of states (24 atoms, 64 k-points, 512-point k-mesh for the density of states, spin-polarised): 53 s on 16 vCPUs (Intel Xeon).", "Our DFT code, r²SCAN+SOC single point with density of states (24 atoms, 64 k-points, 512-point k-mesh for the density of states): 5.3 min on 16 vCPUs (Intel Xeon).", "Together these used 24 vCPU-hours."]}}